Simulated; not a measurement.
{"formula": "PbTiO3", "space_group": "P4mm", "property": "a dopant's or impurity's charge states, levels and formation energy", "of": {"defect": "V on Ti's site"}, "series": ["Guests on Ti's site in PbTiO3 (P4mm)", "V on Ti's site in different crystals"], "results": {"r²SCAN": {"method": {"name": "r²SCAN supercell at one k-point, searched from several starting structures in PBEsol, corrected for its size, and set against HSE06's band edges, with the energies of the states that are stable or nearly so from a larger supercell of 115 atoms", "program": "VASP 6.6.1 for the supercells and the alignment of the band edges, and our DFT code for the host's permittivities, gap in HSE06 and competing phases, with our own scripts for the search, the relaxations and the size correction", "known_error": "As it's run here, against 45 measured levels of 3d metals on a site (19 in Si or Ge), this method was 0.21 eV off on average, or 17% of the gap (101% at worst), and mostly too high, where guessing mid-gap is 24% off. Any that it didn't find in the gap (8) count as at its edge. That missed our pass mark, since it often mistook the change from one guest to another. As it's run here, 30 levels of 3d metals were 0.19 eV from measured ones on average, or 22% of their mean depth, and mostly too high. Any that it didn't find in the gap (1) count as at its edge. The tests of the method as it's run here weren't blind: the calculation, and our rules for which values count, were refined after results on those cases had been seen, though nothing was fitted to them. With earlier builds and no larger supercell, a blind test passed our mark on 28 levels of Ti to Cu, nearly all in tetrahedral semiconductors, whose depths were 0.18 eV from measured ones on average (21% of the mean depth), though both in gaps of over 3.5 eV were 0.8 eV too high. Formation energies were checked only for 8 interstitial 3d metals in Si, and were 0.43 eV (16%) from measured ones on average, and mostly too low.", "formation_energies": "They are VASP's, all lowered by 0.05 eV, which is our DFT code's difference from it on single points at a charge of 0, each with its own elements. That is because VASP's PAW files here are lighter."}, "values": {"host_band_gap_in_HSE06_eV": 3.06, "stable_charges": [1, 0], "transition_levels": [{"charges": "+1/0", "above_valence_band_eV": 1.44, "below_conduction_band_eV": 1.61}], "formation_energy_with_fermi_level_at_valence_band_top_eV": {"+1": -1.3, "0": 0.14}, "formation_energy_with_fermi_level_in_mid_gap_eV": 0.14, "growth_for_these_energies": {"favours_the_defect": "most", "chemical_potentials_from_elements_at_0_K_eV": {"V": -2.75, "Ti": -4.66}, "in_equilibrium_with": ["elemental Pb", "solid Pb₄V₂O₉ from the Materials Project", "solid PbTi₃O₇ from the Materials Project"]}, "unpaired_electrons": {"+1": 0, "0": 1}, "capture_of_a_carrier": {"charge_before": 1, "captures": "electron", "zero_phonon_line_eV": 1.61, "relaxation_energy_eV": 0.61, "mean_phonon_energy_meV": null, "huang_rhys_factor": null, "classical_barrier_to_nonradiative_capture_eV": 0.41, "emission_peak_if_radiative_eV": 1.0, "emission_width_at_300_K_eV": null}, "further_charges_may_be_stable": true}, "bader_charges": {"method": "Bader's partition of r²SCAN's density in our DFT code, on VASP's structures and spins, in units of e. They are usually much smaller than formal charges.", "by_the_cell's_charge": {"+1": {"guest": 2.32, "atom_that_it_replaces": 2.28, "nearest_neighbours": [{"element": "O", "count": 5, "mean_charge": -1.16, "in_the_perfect_crystal": -1.25}]}, "0": {"guest": 2.14, "atom_that_it_replaces": 2.28, "nearest_neighbours": [{"element": "O", "count": 5, "mean_charge": -1.21, "in_the_perfect_crystal": -1.25}]}}}, "second_code": {"method": "Our DFT code repeated the stable states in r²SCAN as single points on VASP's structures and spins, with its own PAW files and its own energies of the elements. It then searched each for a lower electronic state, with the spin free and the atoms held. The structures, the band edges, any change in a larger supercell and any hydrogen-like estimate are taken from the first calculation, so those aren't checked.", "levels_above_valence_band": {"(+1/0)": {"VASP_eV": 1.44, "dft_eV": 1.45, "difference_as_percent_of_the_gap": 0.1}}, "formation_energy_from_the_elements_in_mid_gap": {"VASP_eV": 2.11, "dft_eV": 2.06, "difference_as_percent": -2.5}, "search_by_charge": {"+1": "It found no state more than 0.05 eV lower.", "0": "It found no state more than 0.05 eV lower."}}, "g0w0": {"method": "Our DFT code ran G₀W₀ from r²SCAN, without spin–orbit coupling, on the host's own cell, with a k-mesh of 4×4×3, and on the defect's closed shells, with the supercell's 60 sites and one k-point. A closed shell's quasiparticle gives the level with the atoms held, and our own code corrects that for the cell's size, taking its charge as a point. VASP's energy of the relaxation that follows is added where an electron leaves, and subtracted where one arrives. A level that takes several electrons at once is the mean of its steps. These levels weren't converged in the cell's size or checked against measurements, and a d or f level can depend strongly on the functional from which G₀W₀ starts.", "host's_gap_eV": 3.33, "levels": {"(+1/0)": {"r²SCAN's_level_as_percent_of_HSE06's_gap": 47, "G₀W₀'s_level_above_its_valence_band_eV": 1.65, "as_percent_of_its_gap": 49, "steps": [{"from_charge": 1, "to_charge": 0, "G₀W₀'s_level_with_the_atoms_held_eV": 2.24, "r²SCAN's_relaxation_energy_eV": 0.61, "change_in_a_larger_supercell_eV": 0.01}]}}}}, "HSE06": {"method": {"name": "HSE06 supercell at one k-point, with the atoms relaxed from where r²SCAN left them after a search in PBEsol, and corrected for its size, with r²SCAN's changes of energy in a larger supercell of 115 atoms", "program": "Our DFT code, after the semilocal runs in VASP 6.6.1, with our own scripts for the search, the relaxations and the size correction", "known_error": "As it's run here, against 45 measured levels of 3d metals on a site (19 in Si or Ge), this method was 0.18 eV off on average, or 16% of the gap (101% at worst), where guessing mid-gap is 24% off. Any that it didn't find in the gap (7) count as at its edge. That missed our pass mark, since it often mistook the change from one guest to another. As it's run here, 30 levels of 3d metals were 0.18 eV from measured ones on average, or 21% of their mean depth. Any that it didn't find in the gap (5) count as at its edge. The tests of the method as it's run here weren't blind: the calculation, and our rules for which values count, were refined after results on those cases had been seen, though nothing was fitted to them."}, "values": {"host_band_gap_eV": 3.12, "stable_charges": [1, 0, -1], "transition_levels": [{"charges": "+1/0", "above_valence_band_eV": 1.05, "below_conduction_band_eV": 2.07}, {"charges": "0/-1", "above_valence_band_eV": 2.37, "below_conduction_band_eV": 0.74}], "capture_of_a_carrier": {"charge_before": 1, "captures": "electron", "zero_phonon_line_eV": 2.07, "relaxation_energy_eV": 0.92, "mean_phonon_energy_meV": 84, "huang_rhys_factor": 10.9, "classical_barrier_to_nonradiative_capture_eV": 0.36, "emission_peak_if_radiative_eV": 1.15, "emission_width_at_300_K_eV": 0.68}}}, "DD-RSH-CAM": {"method": {"name": "DD-RSH-CAM supercell at one k-point, with the atoms relaxed from where r²SCAN left them after a search in PBEsol, and corrected for its size, with r²SCAN's changes of energy in a larger supercell of 115 atoms", "program": "Our DFT code, after the semilocal runs in VASP 6.6.1, with our own scripts for the search, the relaxations and the size correction", "known_error": "As it's run here, against 42 measured levels of 3d metals on a site (19 in Si or Ge), this method was 0.23 eV off on average, or 19% of the gap (89% at worst), where guessing mid-gap is 24% off. Any that it didn't find in the gap (7) count as at its edge. That missed our pass mark, since it often mistook the change from one guest to another. It gave no value for 3 more. As it's run here, 27 levels of 3d metals were 0.44 eV from measured ones on average, or 51% of their mean depth. We count that as a miss. Any that it didn't find in the gap (7) count as at its edge. It gave no value for 3 more, which may be the harder ones. The tests of the method as it's run here weren't blind: the calculation, and our rules for which values count, were refined after results on those cases had been seen, though nothing was fitted to them."}, "values": {"host_band_gap_eV": 3.86, "stable_charges": [1, 0, -1], "transition_levels": [{"charges": "+1/0", "above_valence_band_eV": 0.71, "below_conduction_band_eV": 3.15}, {"charges": "0/-1", "above_valence_band_eV": 2.16, "below_conduction_band_eV": 1.7}], "capture_of_a_carrier": {"charge_before": -1, "captures": "hole", "zero_phonon_line_eV": 2.16, "relaxation_energy_eV": 1.42, "mean_phonon_energy_meV": 76, "huang_rhys_factor": 18.5, "classical_barrier_to_nonradiative_capture_eV": 0.1, "emission_peak_if_radiative_eV": null, "emission_width_at_300_K_eV": null}}}}, "agreement": "The functionals r²SCAN, HSE06 and DD-RSH-CAM agree that this defect can turn positive (a donor level), but not on whether it can also turn negative (an acceptor level): in r²SCAN it is stable at a charge of +1 and 0; in HSE06 and DD-RSH-CAM at +1, 0 and −1. A level counts here however deep it is, and needn't dope the crystal. Further charges may be stable in r²SCAN. Of the levels that can be compared, (+1/0) differs most: r²SCAN, HSE06 and DD-RSH-CAM put it 47%, 34% and 18% of the way up their gaps, and differ by 29% of the gap. These results aren't independent: the hybrids start from r²SCAN's structures and spins, or from each other's, and try no other charge, and r²SCAN takes HSE06's band edges. At a charge of −1 their spins differ, with a net moment of 0 μB in r²SCAN, 2 μB in HSE06 and 2 μB in DD-RSH-CAM.", "formation_energy_from_the_elements_in_mid_gap": {"about": "The guest comes from its element at 0 K, and any atom that it replaces returns to its own, so no compound limits their chemical potentials. The Fermi level is in the middle of HSE06's gap, and each method has its own lowest charge there. The elements have r²SCAN's structures and magnetic orders in each method, but for weak moments and moves worth under 0.05 eV, and any change that r²SCAN found in a larger supercell is added in each. Unless it's noted otherwise, the r²SCAN and rev-vdW-DF2 values are VASP's, shifted by our DFT code's difference from it on single points in r²SCAN. The HSE06 value comes from the same code and supercells as its levels, with no dispersion forces. The rev-vdW-DF2 value comes from single points in VASP on r²SCAN's structures and spins, at each charge within 0.5 eV of the lowest in r²SCAN. HSE06's and rev-vdW-DF2's formation energies haven't been checked against measurements. The charge in mid-gap is 0 in r²SCAN, 0 in HSE06, +1 in rev-vdW-DF2. HSE06's value rests on elemental Ti and V, and a hybrid is poorly suited to a metal with partly filled d bands.", "r²SCAN": {"program": "VASP, shifted towards our DFT code", "charge": 0, "energy_eV": 2.06}, "HSE06": {"program": "our DFT code", "charge": 0, "energy_eV": 1.7, "by_charge_with_fermi_level_at_valence_band_top_eV": {"+1": 0.66, "0": 1.7, "−1": 4.08}}, "rev-vdW-DF2": {"program": "VASP, shifted towards our DFT code", "charge": 1, "energy_eV": 2.09}, "agreement": {"on_the_sign": "they agree", "spread_eV": 0.39, "spread_as_percent_of_the_mean_size": 20}}, "explaining_quantities": {"about": "These are for the first supercell, and the charges that came out stable, except those whose energy is only an estimate. Each functional relaxes from the last one's structure, and stops once it's predicted to gain under 8 meV more (16 in r²SCAN, after its first step), so distances may be a few hundredths of an Å off its own minimum, or still the last one's. One k-point can split bonds that should be equal, by as much as 6% for a soft centre in a narrow gap, and so a splitting of that size doesn't show a real distortion. A guest's move off its site may be false too. Orbitals are Kohn–Sham ones at the supercell's one k-point, which misses the band edges, and count from that functional's own valence-band top with no correction for the cell's charge, so they aren't transition levels. The nearest atoms needn't all be bonded.", "host_band_edges_on_r²SCAN's_structure_with_the_mean_potentials_aligned": {"r²SCAN": {"valence_band_top_eV": 0.0, "conduction_band_bottom_eV": 2.14}, "HSE06": {"valence_band_top_eV": -0.37, "conduction_band_bottom_eV": 2.69}}, "host_static_permittivity_in_r²SCAN_principal_values": [16.8, 52.2, 52.2], "r²SCAN": {"moments_and_shares": "within VASP's atomic spheres", "nearest_atoms_of_the_replaced_atom_Å": {"O": [1.76, 1.97, 1.97, 1.97, 1.97]}, "by_charge": {"+1": {"no_atom_moved_in_this_functional": true, "nearest_atoms_Å": {"O": [1.67, 1.89, 1.89, 1.89, 1.9]}, "guest_off_its_site_Å": 0.05, "largest_move_of_a_host_atom_Å": 0.14, "the_cell's_moment_μB": 0, "highest_filled_orbital": {"eV": -0.52, "percent_on_the_guest": 1}, "lowest_empty_orbital": {"eV": 1.4, "percent_on_the_guest": 71}}, "0": {"nearest_atoms_Å": {"O": [1.68, 1.96, 1.96, 1.97, 1.97]}, "guest_off_its_site_Å": 0.03, "largest_move_of_a_host_atom_Å": 0.05, "the_cell's_moment_μB": 1, "moment_on_the_guest_μB": 0.94, "highest_filled_orbital": {"eV": 0.86, "percent_on_the_guest": 75}, "lowest_empty_orbital": {"eV": 2.17, "percent_on_the_guest": 4}}}}, "HSE06": {"moments_and_shares": "Hirshfeld's and Voronoi's, in our DFT code", "nearest_atoms_of_the_replaced_atom_Å": {"O": [1.72, 1.98, 1.98, 1.98, 1.98]}, "by_charge": {"+1": {"nearest_atoms_Å": {"O": [1.61, 1.88, 1.88, 1.88, 1.89]}, "guest_off_its_site_Å": 0.04, "largest_move_of_a_host_atom_Å": 0.15, "the_cell's_moment_μB": 0, "highest_filled_orbital": {"eV": -0.54, "percent_on_the_guest": 0}, "lowest_empty_orbital": {"eV": 2.42, "percent_on_the_guest": 62}}, "0": {"nearest_atoms_Å": {"O": [1.64, 1.97, 1.97, 1.97, 1.97]}, "guest_off_its_site_Å": 0.02, "largest_move_of_a_host_atom_Å": 0.06, "the_cell's_moment_μB": 1, "moment_on_the_guest_μB": 0.95, "highest_filled_orbital": {"eV": -0.04, "percent_on_the_guest": 52}, "lowest_empty_orbital": {"eV": 3.18, "percent_on_the_guest": 3}}, "-1": {"nearest_atoms_Å": {"O": [1.82, 2.02, 2.02, 2.04, 2.04]}, "guest_off_its_site_Å": 0.0, "largest_move_of_a_host_atom_Å": 0.1, "the_cell's_moment_μB": 2, "moment_on_the_guest_μB": 1.77, "highest_filled_orbital": {"eV": 1.07, "percent_on_the_guest": 64}, "lowest_empty_orbital": {"eV": 3.22, "percent_on_the_guest": 1}}}}, "DD-RSH-CAM": {"moments_and_shares": "Hirshfeld's and Voronoi's, in our DFT code", "nearest_atoms_of_the_replaced_atom_Å": {"O": [1.71, 1.98, 1.98, 1.98, 1.98]}, "by_charge": {"+1": {"nearest_atoms_Å": {"O": [1.59, 1.87, 1.87, 1.87, 1.88]}, "guest_off_its_site_Å": 0.05, "largest_move_of_a_host_atom_Å": 0.17, "the_cell's_moment_μB": 0, "highest_filled_orbital": {"eV": -0.53, "percent_on_the_guest": 0}, "lowest_empty_orbital": {"eV": 3.08, "percent_on_the_guest": 62}}, "0": {"nearest_atoms_Å": {"O": [1.62, 1.97, 1.97, 1.97, 1.97]}, "guest_off_its_site_Å": 0.01, "largest_move_of_a_host_atom_Å": 0.07, "the_cell's_moment_μB": 1, "moment_on_the_guest_μB": 1.0, "highest_filled_orbital": {"eV": -0.47, "percent_on_the_guest": 3}, "lowest_empty_orbital": {"eV": 3.93, "percent_on_the_guest": 2}}, "-1": {"nearest_atoms_Å": {"O": [1.83, 2.03, 2.03, 2.04, 2.04]}, "guest_off_its_site_Å": 0.01, "largest_move_of_a_host_atom_Å": 0.13, "the_cell's_moment_μB": 2, "moment_on_the_guest_μB": 1.81, "highest_filled_orbital": {"eV": 0.0, "percent_on_the_guest": 44}, "lowest_empty_orbital": {"eV": 3.95, "percent_on_the_guest": 1}}}}}, "structure": {"host": {"relaxed_in": "r²SCAN", "relaxed_by": "our DFT code", "cell": {"a": 3.842, "c": 4.483}, "sites": [["Pb", "1a", 0, 0, 0], ["Ti", "1b", 0.5, 0.5, 0.4515], ["O", "1b", 0.5, 0.5, 0.8398], ["O", "2c", 0.5, 0, 0.3487]], "starting_structure": "a measured one from the Crystallography Open Database"}, "defect_in_r²SCAN": {"supercell_vectors_Å": [[7.685, -3.842, 4.483], [3.842, 7.685, -4.483], [-3.842, 7.685, 4.483]], "the_16_nearest_atoms_from_the_guest_by_charge_Å": {"+1": [["O", 0.0, 0.0, 1.67], ["O", 0.0, -1.84, -0.4], ["O", -1.85, 0.0, -0.41], ["O", 1.85, 0.0, -0.4], ["O", -0.01, 1.85, -0.41], ["O", 0.01, 0.0, -2.7], ["Pb", 1.92, 1.92, -2.0], ["Pb", -1.93, -1.92, -2.01], ["Pb", 1.93, -1.92, -2.01], ["Pb", -1.92, 1.93, -2.01], ["Pb", 1.94, 1.95, 2.5], ["Pb", 1.95, -1.95, 2.51], ["Pb", -1.95, -1.94, 2.51], ["Pb", -1.95, 1.95, 2.51], ["Ti", 0.0, -3.84, 0.05], ["Ti", -0.01, 3.84, 0.05]], "0": [["O", 0.0, 0.0, 1.68], ["O", -1.9, 0.0, -0.49], ["O", 0.0, -1.9, -0.48], ["O", 1.9, 0.0, -0.49], ["O", 0.0, 1.91, -0.49], ["O", 0.01, 0.0, -2.78], ["Pb", 1.91, 1.91, -2.06], ["Pb", 1.91, -1.91, -2.06], ["Pb", -1.91, -1.91, -2.06], ["Pb", -1.9, 1.91, -2.06], ["Pb", 1.93, 1.93, 2.41], ["Pb", 1.94, -1.94, 2.42], ["Pb", -1.94, 1.94, 2.42], ["Pb", -1.94, -1.94, 2.43], ["Ti", -3.81, 0.0, -0.03], ["Ti", 0.0, -3.82, -0.02]]}}}, "notes": {"on all the methods": ["Charges from +1 to −1 were calculated, in a supercell of 60 atoms whose images lie 9.7 Å apart. There, at one mean-value k-point, away from Γ, VASP relaxed 22 defect structures with PBEsol, and then, with r²SCAN, the best at each charge that the defect held. A relaxation stops, often at its first step in the second functional, once it is predicted to gain under 4 meV more in the first or 8 meV in the second (16 after its first step), and that gain is counted. One that runs out of steps may have up to 50 meV left. The size correction (after Kumagai and Oba) uses a static permittivity of 17 to 52 by axis. Of the structures in PBEsol, 8 began from random distortions, at charges of +1 and 0. Where PBEsol left other forms near the best there, the lowest few were relaxed in r²SCAN too. That stage found no clearly lower state that is counted.", "Only the nearest neighbours are listed, so longer bonds may be left out.", "Every value leaves out spin–orbit coupling, which in r²SCAN narrows the host's gap by 0.02 eV (1%).", "The host was relaxed with its symmetry kept. On a coarser k-mesh that both codes took, VASP's gap with the supercell's PAW files differs from our DFT code's in HSE06 by −0.065 eV (−2.1%), and in DD-RSH-CAM by −0.062 eV (−1.7%). The conduction-band bottom is set by our DFT code's gap, so depths below it from VASP's cells would change by as much against VASP's own.", "DD-RSH-CAM's share of exact exchange comes from the electronic permittivity in r²SCAN, and wasn't made self-consistent. Fitted to the screening in the random-phase approximation on r²SCAN's bands, its inverse range is 1.40 Å⁻¹.", "The search can still miss a lower structure. In 91 settled defects of a random sample, twelve further random starting structures at each charge that they held lowered the least energy at some Fermi level by over 0.1 eV in 11, in r²SCAN's first supercell. The median of those falls was 0.4 eV (17% of the gap), and the largest 1.9 eV. Counting unstable charges too, 27 of 424 states fell by over 0.1 eV. This record's values include no such further random structures.", "To scale any error here, 0.1 eV is 3.3% of this crystal's gap in HSE06. The tests and other runs of ours that the methods' notes cite mostly used earlier builds of the programs."], "on r²SCAN": ["At a charge of −1, HSE06's search found another spin lower, by up to 1.02 eV. That may not have been run or counted in r²SCAN, so its energy there may be too high, and a level wrong or missing.", "Aligned by the mean electrostatic potential, HSE06's valence-band top lies 0.37 eV below r²SCAN's, and its conduction-band bottom 0.55 eV above r²SCAN's, whose gap is 2.14 eV with the supercell's settings. Unless it is said below, a deep level stays put while those edges move, so its depth changes by that edge's shift.", "With r²SCAN, VASP also relaxed the states that are stable or nearly so in a larger supercell, of 115 atoms whose images lie 12.2 Å apart, and corrected them likewise. That changed their energies by +0.01 eV at +1 and +0.02 eV at 0. The results include those changes, while the structures and the relaxation that follows a capture are the first cell's. Any other charge takes the change of the nearest one that was repeated. Counting from the valence-band top, the first cell alone gave (+1/0) at 1.43 eV.", "At a charge of +1, it has 5 O at 1.67 to 1.90 Å, where Ti had 5 O at 1.74 to 1.98 Å. At a charge of 0, with one unpaired electron and 83% of the atoms' spin on one V, it has 5 O at 1.68 to 1.97 Å, where Ti had 5 O at 1.74 to 1.98 Å.", "At a charge of +1 the defect can capture an electron from the conduction-band bottom, which frees 1.61 eV. The atoms then move, by 1.5 amu^½ Å in mass-weighted distance, and give 0.61 eV to phonons, so the emission peaks at 1.00 eV. Of that relaxation, 0.25 eV is the correction for the cell's size, mostly for the ions' polarisation beyond it. The motion and its forces are only those within the cell. The two states' parabolas cross 0.41 eV up, which is the classical barrier to capture without light. Any error in HSE06's gap passes into these energies. With the atoms held, the captured electron's level lies near its band as the supercell's own run has that, which needn't be at the edge from which these energies count. So it may be mixed with that band's states, which would weaken the forces, and the phonons' energy, the Huang–Rhys factor and any emission's width aren't settled. This isn't the light of a transition within V's own d or f shells, which wasn't calculated. In our tests of an earlier version of this method in GaN, emission peaks were 0.15 to 0.9 eV too low, or 4 to 26% of its gap.", "Where V has a partly filled d or f shell, its levels are less sure, since r²SCAN misplaces such a shell.", "These numbers aren't settled, and are only for information. With the Fermi level at the valence-band top, the formation energy came out at 4.02 eV at a charge of −1.", "O₂ is taken as no richer than at 1000 K and 1 bar, and all else is at 0 K. With the Fermi level less than 1.30 eV above the valence-band top its energy is below zero, so it would form until it had pushed the Fermi level back.", "In such a compound of Pb and Ti, HSE06's gap may be too wide as well as too narrow, and the levels' depths err with it. The edges' error also passes into the formation energies of charged states, and of those with a shallow or localised carrier.", "The chemical potentials rest on energies at 0 K in r²SCAN, by our DFT code, of the elements, the host and any competing phases, each relaxed within its symmetry and searched for lower magnetic states in small cells. Those phases were picked from lists of known and predicted crystals by earlier calculations and learned potentials' estimates, so one may have been missed. Unmeasured cells that seem to be only the host with a little of the guest weren't counted."], "on HSE06": ["Our DFT code then relaxed the perfect cell and three of the defect's structures in HSE06, on the same lattice. The perfect cell's atoms moved by up to 0.04 Å, which gained 0.22 eV, and the defect's structures were given the same moves beforehand. The valence-band top and the gap of 3.12 eV are HSE06's by our DFT code for the crystal's own cell, whose atoms were relaxed likewise, but on a k-mesh and with its symmetry kept. That widened the gap by 0.06 eV.", "At each structure's end our DFT code searched for a lower electronic state, with the net spin free. The atoms were held in that search, so it can miss a state that is lower only once they have moved. At a charge of −1 the state that counts is that search's, with two unpaired electrons, and lies 1.02 eV below the state with no net spin from which the search began, which is part of its gain on relaxing.", "With r²SCAN, VASP also relaxed the states that are stable or nearly so in a larger supercell, of 115 atoms whose images lie 12.2 Å apart, and corrected them likewise. That changed their energies by +0.01 eV at +1 and +0.02 eV at 0. HSE06 wasn't run in that cell, and its energies at those charges are given the same changes. Any other charge takes the change of the nearest one that was repeated.", "As the Fermi level rises through the gap, the defect's charge goes from +1 to 0, then −1. (+1/0) lies 1.05 eV above the valence-band top and 2.07 eV below the conduction-band bottom. (0/−1) lies 2.37 eV above the valence-band top and 0.74 eV below the conduction-band bottom.", "Counting from the valence-band top, the study from r²SCAN's energies, in HSE06's gap of 3.06 eV on r²SCAN's structure, has (+1/0) at 1.44 eV.", "At a charge of +1, it has 5 O at 1.61 to 1.89 Å, where Ti had 5 O at 1.70 to 1.98 Å. At a charge of 0, with one unpaired electron and 84% of the atoms' spin on one V, it has 5 O at 1.64 to 1.97 Å, where Ti had 5 O at 1.70 to 1.98 Å. At a charge of −1, with two unpaired electrons and 88% of the atoms' spin on one V, it has 5 O at 1.82 to 2.04 Å, where Ti had 5 O at 1.70 to 1.98 Å.", "The defect's own relaxation in HSE06 gained 0.02 eV at +1, 0.01 eV at 0 and 1.24 eV at −1.", "At a charge of +1 the defect can capture an electron from the conduction-band bottom, which frees 2.07 eV. The atoms then move, by 1.7 amu^½ Å in mass-weighted distance, and give 0.92 eV to phonons, so the emission peaks at 1.15 eV. Of that relaxation, 0.29 eV is the correction for the cell's size, mostly for the ions' polarisation beyond it. The motion and its forces are only those within the cell. By the forces that set off that motion, the phonons' mean energy is 84 meV, and so the Huang–Rhys factor is 11. That makes the band 0.66 eV wide at half its height in the cold, and 0.68 eV at 300 K. The two states' parabolas cross 0.36 eV up, which is the classical barrier to capture without light. Any error in HSE06's gap passes into these energies. Stiff modes rule the phonons' mean energy, so the Huang–Rhys factor is a lower bound. This isn't the light of a transition within V's own d or f shells, which wasn't calculated. This hybrid's light, as it's calculated here, wasn't checked against measurement.", "Where V has a partly filled d or f shell, its levels are less sure, since its starting structures and spins come from semilocal functionals, and a hybrid too can misplace such a shell.", "In such a compound of Pb and Ti, HSE06's gap may be too wide as well as too narrow, and the levels' depths err with it."], "on DD-RSH-CAM": ["Our DFT code then relaxed the perfect cell and three of the defect's structures in DD-RSH-CAM, on the same lattice. The perfect cell's atoms moved by up to 0.05 Å, which gained 0.43 eV, and the defect's structures were given the same moves beforehand. The valence-band top and the gap of 3.86 eV are DD-RSH-CAM's by our DFT code for the crystal's own cell, whose atoms were relaxed likewise, but on a k-mesh and with its symmetry kept. That widened the gap by 0.10 eV. DD-RSH-CAM's share of exact exchange falls from 100% at short range to 17% at long range, which is the inverse of the crystal's electronic permittivity, and is half way between at 0.3 Å. Where a band edge is made of d levels whose shell isn't full, DD-RSH-CAM's gap can be far too wide: by 1 to 3 eV in the monoxides from MnO to NiO (Liu et al., 2020, J. Phys.: Condens. Matter 32, 015502). In our tests it is 0.7 eV too wide in TiO₂, whose shell is empty, and in LiCoO₂, whose cobalt has no moment, it is 6.5 eV where HSE06 gives 4.2.", "At each structure's end our DFT code searched for a lower electronic state, with the net spin free. The atoms were held in that search, so it can miss a state that is lower only once they have moved. At a charge of −1 the state that counts is that search's, with two unpaired electrons, and lies 1.43 eV below the state with no net spin from which the search began, which is part of its gain on relaxing.", "With r²SCAN, VASP also relaxed the states that are stable or nearly so in a larger supercell, of 115 atoms whose images lie 12.2 Å apart, and corrected them likewise. That changed their energies by +0.01 eV at +1 and +0.02 eV at 0. DD-RSH-CAM wasn't run in that cell, and its energies at those charges are given the same changes. Any other charge takes the change of the nearest one that was repeated.", "As the Fermi level rises through the gap, the defect's charge goes from +1 to 0, then −1. (+1/0) lies 0.71 eV above the valence-band top and 3.15 eV below the conduction-band bottom. (0/−1) lies 2.16 eV above the valence-band top and 1.70 eV below the conduction-band bottom.", "Counting from the valence-band top, the study from r²SCAN's energies, in HSE06's gap of 3.1 eV, has (+1/0) at 1.44 eV. That puts (+1/0) 1.61 eV below HSE06's conduction-band bottom.", "At a charge of +1, it has 5 O at 1.59 to 1.88 Å, where Ti had 5 O at 1.69 to 1.98 Å. At a charge of 0, with one unpaired electron and 84% of the atoms' spin on one V, it has 5 O at 1.62 to 1.97 Å, where Ti had 5 O at 1.69 to 1.98 Å. At a charge of −1, with two unpaired electrons and 90% of the atoms' spin on one V, it has 5 O at 1.83 to 2.04 Å, where Ti had 5 O at 1.69 to 1.98 Å.", "The defect's own relaxation in DD-RSH-CAM gained 0.04 eV at +1, 0.01 eV at 0 and 2.07 eV at −1.", "At a charge of −1 the defect can capture a hole from the valence-band top, which frees 2.16 eV. The atoms then move, by 3.4 amu^½ Å in mass-weighted distance, and give 1.42 eV to phonons, so the emission peaks at 0.74 eV. Of that relaxation, 0.30 eV is the correction for the cell's size, mostly for the ions' polarisation beyond it. The motion and its forces are only those within the cell. By the forces that set off that motion, the phonons' mean energy is 76 meV, and so the Huang–Rhys factor is 19. That makes the band 0.77 eV wide at half its height in the cold, and 0.82 eV at 300 K. The two states' parabolas cross 0.10 eV up, which is the classical barrier to capture without light. Any error in DD-RSH-CAM's gap passes into these energies. Stiff modes rule the phonons' mean energy, so the Huang–Rhys factor is a lower bound. This isn't the light of a transition within V's own d or f shells, which wasn't calculated. By these energies so much of what the capture frees goes to phonons that it would hardly give light, so its peak and width are only for information. This hybrid's light, as it's calculated here, wasn't checked against measurement.", "Where V has a partly filled d or f shell, its levels are less sure, since its starting structures and spins come from semilocal functionals, and a hybrid too can misplace such a shell."]}, "run_times": ["HSE06 single point, with a search for lower states, in our DFT code, 2 runs (60 atoms): 396 to 758 s each on 8 vCPUs (AMD EPYC, Intel Xeon).", "HSE06 relaxation, with a search for lower states, in our DFT code, 4 runs (60 atoms): 192 to 1,463 s each on 8 vCPUs (AMD EPYC).", "HSE06 band edges of the host in our DFT code (5 atoms): 8 s on 16 vCPUs (AMD EPYC).", "HSE06 relaxation of the host's own cell in our DFT code (5 atoms): 46 s on 8 vCPUs (Intel Xeon).", "HSE06 band edges of the host in our DFT code (5 atoms): 23 s on 8 vCPUs (Intel Xeon).", "DD-RSH-CAM single point, with a search for lower states, in our DFT code, 2 runs (60 atoms): 433 to 1,379 s each on 8 vCPUs (AMD EPYC, Intel Xeon).", "DD-RSH-CAM relaxation, with a search for lower states, in our DFT code, 4 runs (60 atoms): 430 to 2,444 s each on 8 vCPUs (AMD EPYC, Intel Xeon).", "DD-RSH-CAM band edges of the host in our DFT code (5 atoms): 13 s on 16 vCPUs (AMD EPYC).", "DD-RSH-CAM relaxation of the host's own cell in our DFT code (5 atoms): 74 s on 8 vCPUs (Intel Xeon).", "DD-RSH-CAM band edges of the host in our DFT code (5 atoms): 29 s on 8 vCPUs (AMD EPYC).", "HSE06 single point of a reference in our DFT code, 2 runs (1 to 2 atoms): 21 to 37 s each on 8 vCPUs (AMD EPYC).", "r²SCAN single point, with a search for lower states, in our DFT code, 3 runs (60 atoms): 57 to 94 s each on 8 vCPUs (Intel Xeon).", "r²SCAN single point of a reference in our DFT code, 2 runs (1 to 2 atoms): 3 to 6 s each on 8 vCPUs (AMD EPYC).", "G₀W₀ of the host in our DFT code (5 atoms): 7 s on 16 vCPUs (AMD EPYC).", "G₀W₀ of a doped supercell in our DFT code (60 atoms): 119 s on 16 vCPUs (Intel Xeon)."]}